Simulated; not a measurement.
{"formula": "Ba2Sn", "space_group": "Pnma", "property": "point defect", "of": {"defect": "interstitial H"}, "method": {"name": "r²SCAN supercell at one k-point, searched from several starting structures in PBEsol, corrected for its size, and set against HSE06's band edges", "program": "VASP 6.6.1, with our DFT code for the band edges and the permittivity, and pydefect 0.10.1 for the correction", "known_error": "Hydrogen's levels were 0.07 eV from measured ones on average in eight semiconductors; formation energies were 0.5 eV off for Schottky and Frenkel pairs, nearly all in halides, and a like calculation of neutral oxygen vacancies was 0.8 eV off."}, "notes": ["H₂ is taken as no richer than at 1000 K and 1 bar, and all else is at 0 K."], "caution": "Some of these results are doubtful; see the notes after them.", "structure": {"cell": {"a": 8.816, "b": 5.672, "c": 10.656}, "sites": [["Ba", "4c", 0.0202, 0.25, 0.178], ["Ba", "4c", 0.1533, 0.25, 0.5795], ["Sn", "4c", 0.2491, 0.25, 0.8975]], "relaxed_in": "r²SCAN", "starting_structure": "a calculated one from the Materials Project"}, "values": {"host_band_gap_eV": 0.36, "stable_charges": [1, -1], "further_charges_may_be_stable": true, "transition_levels": [{"charges": "+1/-1", "above_valence_band_eV": 0.04, "below_conduction_band_eV": 0.32}], "formation_energy_with_fermi_level_at_valence_band_top_eV": {"+1": 0.7, "-1": 0.78}, "formation_energy_with_fermi_level_in_mid_gap_eV": 0.6, "growth_for_these_energies": {"favours_the_defect": "most", "chemical_potentials_from_elements_at_0_K_eV": {"H": -0.71}, "in_equilibrium_with": ["H₂ gas at 1000 K and 1 bar"]}}, "ground_state": {"method": "r²SCAN", "program": "our DFT code", "energy_above_hull_meV_per_atom": 0, "magnetic_order": "none"}, "notes_on_the_results": {"notes": ["Charges from +1 to −1 were calculated, in a supercell of 48 atoms whose images lie 13.8 Å apart. There, at one mean-value k-point, away from Γ, VASP relaxed twelve defect structures with PBEsol, and then, with r²SCAN, the best at each charge that the defect held. A relaxation stops, often at its first step in the second functional, once it is predicted to gain under 4 meV more in the first or 8 meV in the second, and that gain is counted. One that runs out of steps may have up to 50 meV left. The size correction (after Kumagai and Oba) uses a static permittivity of 23 to 30 by axis, from our DFT code's perturbation theory with r²SCAN. That functional gives this crystal a direct gap of only 0.25 eV, so the permittivity is a rough one, from a coarse k-mesh that avoids the points of high symmetry.", "Aligned by the mean electrostatic potential, HSE06's valence-band top lies 0.15 eV below r²SCAN's, and its conduction-band bottom 0.01 eV below r²SCAN's, whose gap is 0.22 eV with the supercell's settings. These values leave out spin–orbit coupling, which hardly changes the ground state's gap. Unless it is said below, a deep level stays put while those edges move, so its depth changes by that edge's shift.", "The level (+1/−1) takes more than one electron at once, but there the charge 0 lies 0.03 eV higher by a hydrogen-like estimate, so near that a negative U isn't shown.", "At a charge of +1, it has 1 Sn at 1.86 Å. At a charge of −1, it has 4 Ba at 2.53 to 2.67 Å.", "The level (+1/−1) lies so near the valence-band top that the charge +1 may not be stable. Only its likeliest places were calculated, so a lower one may have been missed. Only the nearest neighbours are listed, so longer bonds may be left out.", "The remaining notes are on the crystal's structure and ground state.", "In r²SCAN, a gap as narrow as this crystal's is often half the real one, or less."]}, "run_times": {"this_property": ["Our DFT code, r²SCAN single point, 2 runs (12 atoms): 11 s (24 k-points) and 22 s (90 k-points) on 4 vCPUs (AMD EPYC).", "Our DFT code, HSE06 single point with band energies, 2 runs (12 atoms, 45 k-points): 2.4 min (bands at 3 k-points) and 3.1 min (bands at 7 k-points) on 32 vCPUs (AMD EPYC).", "Our DFT code, r²SCAN single point with band energies (12 atoms, 54 k-points, bands at 4 k-points): 16 s on 4 vCPUs (AMD EPYC).", "Our DFT code, r²SCAN DFPT permittivity and Born charges with their ground state (12 atoms, 16 k-points): 3.3 min on 16 vCPUs (AMD EPYC).", "Our DFT code, r²SCAN DFPT Γ-point phonons with their ground state (12 atoms, 16 k-points): 5.2 min on 16 vCPUs (AMD EPYC).", "pydefect, finite-size charge corrections, 12 runs: 2 s each on 4 vCPUs (Intel Xeon), summing to 24 s.", "Its runs, timed or not, include those on the perfect crystal, and any on an element, but not those behind its hull of competing phases."]}}